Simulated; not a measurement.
{"material": "MoSi₂ on α-Ga₂O₃(0001)", "family": "contacts to zinc oxide and gallium oxide", "design": {"semiconductor": "alpha-Ga2O3", "face": "(0001)", "contact": "MoSi2"}, "name": "MoSi₂ on α-Ga₂O₃(0001)", "semiconductor": "alpha-Ga2O3", "semiconductor_face": "(0001)", "contact": "MoSi2", "contact_structure": "MoSi₂ type", "contact_space_group": "I4/mmm", "spin": "none, so any magnetic order is left out", "terminating_element": null, "segregated_element": null, "method": "Periodic cells of alternating semiconductor and contact, each with two interfaces and its own orientation of the contact, which takes the strain. The learned potential PET-MAD chose each cell's endings and arrangement. Our DFT code then relaxed all but the semiconductor's middle in r²SCAN (PAW, 480 eV). A barrier joins r²SCAN's Fermi level to the bulk's HSE06 band edges through the electrostatic potential in that middle, with spin–orbit coupling in the valence edge. It and the interface energy are means of the cell's two interfaces. The interface energy is against the bulk semiconductor and the strained contact, whose strain energy is the learned potential's, at the chemical potentials given, which are in the middle of any range that is left free, and against the pure element for any added atoms. That with no reservoir has each cell at the potentials that favour it least, of those that the two crystals allow. A relaxation has settled once its forces are under 0.12 eV/Å and the next step promises under 0.03 eV, or once they are under 0.35 eV/Å and two steps have gained under 0.03 eV.", "check_against_measurements": {"summary": "This method failed its comparison with measurements on such contacts. Against published electron barriers of 28 contacts on ZnO and β-Ga₂O₃, it was 0.57 eV off (root mean square), and 0.28 eV too low on average. The difference between two contacts was 0.75 eV off, which is worse than the 0.25 eV of predicting none, as it makes barriers vary with the metal far more than measured ones do. Compounds and interface energies are unchecked. That comparison came before the search was made to favour stoichiometric faces, and a rerun of most of its cases was still worse than predicting none. The calculated gaps of ZnO and β-Ga₂O₃ are only 2.50 and 4.19 eV, against a measured 3.35 (as quoted in Allen's thesis, University of Canterbury, 2008) and 4.88 (as quoted by Mock et al., Physical Review B 96, 245205, 2017), so hole barriers are probably too low. So these values are this method's, and aren't known to be a real contact's.", "properties": {}}, "notes": ["every interface is clean and at 0 K; the search lets the outer 3 to 4 Å of each crystal mix, which for a reactive metal can take up most or all of the contact, as that may be only 11 Å thick", "the search is short and can miss the lowest arrangement, and the barriers have no image lowering or band bending", "the k-mesh is shifted to leave out the zone's centre, so states at a band's very edge aren't sampled; a negative barrier means that the Fermi level lies in the band, and its size is rough", "VASP supplied the band edges' small steps from the k-mesh to the true extrema, and the spin–orbit shift", "in choosing the cells, any more or less O than a stoichiometric face has was priced at whichever end of the semiconductor's range of chemical potentials favours it least"], "caution": "Some of these results are doubtful; see the notes after them.", "electron_barrier_eV": 0.28, "hole_barrier_eV": 4.35, "hse06_band_gap_eV": 4.62, "interface_energy_J_per_m2": 0.75, "interface_energy_with_no_reservoir_J_per_m2": 2.18, "values_are": "means over the cells", "cells_without_a_result": 0, "barrier_standard_error_eV": 0.57, "barrier_standard_error_is": "from the difference between a cell's two interfaces", "chemical_potentials_against_the_elements_eV": {"Ga": -2.59, "O": -1.72, "Mo": -0.71, "Si": -0.35}, "cells": [{"contact_face": "(101)", "contact_strains_percent": [2.2, -6.6], "area_angstrom2": 64.5, "formula": "Ga60Mo20O99Si48", "electron_barrier_eV": -0.14, "hole_barrier_eV": 4.77, "interface_energy_J_per_m2": -0.12, "k_mesh": [4, 4, 1], "largest_force_eV_per_angstrom": 0.114, "relaxation_settled": true, "thickest_mixed_layer_angstrom": 0.3, "contact_atoms": 68, "contact_atoms_over_3.6_angstrom_from_the_semiconductors": 48, "structure_from_the_learned_potential": {"lattice_angstrom": [[0.0, 8.633, 0.0], [-7.476, -4.317, 0.0], [0.5, 4.071, 38.545]], "species": ["Si", "Si", "Si", "Si", "Si", "Mo", "Mo", "Mo", "Mo", "Mo", "Si", "Si", "Si", "Si", "Si", "Si", "Si", "Si", "O", "Si", "O", "O", "O", "O", "O", "O", "O", "O", "Ga", "Ga", "Ga", "Ga", "Ga", "Ga", "O", "O", "O", "O", "O", "O", "O", "O", "O", "Ga", "Ga", "Ga", "Ga", "Ga", "Ga", "O", "O", "O", "O", "O", "O", "O", "O", "O", "Ga", "Ga", "Ga", "Ga", "Ga", "Ga", "O", "O", "O", "O", "O", "O", "O", "O", "O", "Ga", "Ga", "Ga", "Ga", "Ga", "Ga", "O", "O", "O", "O", "O", "O", "O", "O", "O", "Ga", "Ga", "Ga", "Ga", "Ga", "Ga", "O", "O", "O", "O", "O", "O", "O", "O", "O", "Ga", "Ga", "Ga", "Ga", "Ga", "Ga", "O", "O", "O", "O", "O", "O", "O", "O", "O", "Ga", "Ga", "Ga", "Ga", "Ga", "Ga", "O", "O", "O", "O", "O", "O", "O", "O", "O", "Ga", "Ga", "Ga", "Ga", "Ga", "Ga", "O", "O", "O", "O", "O", "O", "O", "O", "O", "Ga", "Ga", "Ga", "Ga", "Ga", "Ga", "O", "O", "O", "O", "O", "O", "O", "O", "O", "Ga", "Ga", "Ga", "Ga", "Ga", "Ga", "O", "O", "O", "O", "O", "O", "O", "O", "Si", "O", "Si", "Si", "Si", "Si", "Si", "Si", "Si", "Si", "Mo", "Mo", "Mo", "Mo", "Mo", "Si", "Si", "Si", "Si", "Si", "Si", "Si", "Si", "Si", "Si", "Mo", "Mo", "Mo", "Mo", "Mo", "Si", "Si", "Si", "Si", "Si", "Si", "Si", "Si", "Si", "Si", "Mo", "Mo", "Mo", "Mo", "Mo", "Si", "Si", "Si", "Si", "Si"], "cartesian_positions_angstrom": [[-1.953, 4.43, -15.803], [-3.476, 0.084, -15.749], [-6.462, 0.089, -15.748], [-0.401, 0.114, -15.711], [-5.016, 4.424, -15.699], [-4.96, -1.781, -14.852], [-6.441, 2.494, -14.832], [-0.485, 2.57, -14.825], [-1.973, 6.919, -14.794], [-3.453, 2.578, -14.788], [-4.967, 0.76, -13.888], [-3.42, 5.074, -13.867], [-0.502, 5.096, -13.831], [-1.923, 0.753, -13.767], [-6.573, -2.888, -13.098], [-1.884, 3.403, -12.89], [-5.82, 3.532, -12.506], [-2.496, -1.393, -12.346], [-2.043, 0.268, -12.06], [-5.043, 0.119, -11.726], [-4.076, -1.256, -11.468], [-6.593, -2.543, -11.422], [-4.581, 4.137, -11.424], [-1.685, 2.934, -11.321], [-6.585, 2.836, -11.197], [-6.584, 0.036, -11.177], [-1.812, 6.43, -11.078], [-4.295, 1.401, -11.02], [-2.494, 1.456, -10.42], [-5.033, 5.701, -10.396], [-0.072, 5.816, -10.335], [-0.003, 2.913, -10.064], [-5.032, 2.848, -9.822], [-2.468, 7.101, -9.39], [-0.945, 1.413, -9.229], [-0.813, 4.438, -9.161], [-5.739, -1.566, -9.096], [-3.522, 5.647, -9.056], [-3.228, 0.086, -9.023], [-3.274, 2.714, -9.013], [-5.756, 4.439, -8.998], [-5.998, 1.456, -8.908], [-0.702, 7.089, -8.879], [-2.456, 4.24, -8.173], [-5.043, -0.028, -8.148], [-7.476, -4.228, -8.151], [-2.549, 1.433, -7.542], [-4.987, 5.714, -7.549], [-7.43, 1.488, -7.473], [-4.208, -1.336, -6.821], [-1.716, 2.981, -6.813], [-1.742, 5.632, -6.812], [-1.53, 0.014, -6.798], [-6.733, -2.98, -6.79], [-3.985, 4.29, -6.766], [-6.514, -0.022, -6.759], [-4.258, 1.288, -6.752], [-6.701, 3.054, -6.7], [-0.011, 2.873, -5.894], [-2.494, -1.435, -5.89], [-4.973, 2.878, -5.883], [-4.991, 0.002, -5.293], [-7.463, -4.324, -5.29], [-2.501, 4.323, -5.313], [-3.246, -0.127, -4.526], [-0.762, 1.563, -4.524], [-3.46, 2.868, -4.525], [-5.726, 4.2, -4.503], [-3.255, 5.89, -4.527], [-5.959, -1.448, -4.524], [-0.762, 4.195, -4.531], [-5.748, 1.568, -4.507], [-0.984, 7.187, -4.523], [-2.492, 1.439, -3.657], [-4.984, -2.878, -3.657], [0.0, 5.755, -3.657], [0.0, 2.878, -3.064], [-2.492, -1.439, -3.064], [-4.984, 2.878, -3.064], [-6.72, 0.128, -2.24], [-1.736, 2.75, -2.24], [-6.498, -2.878, -2.24], [-1.736, 0.128, -2.24], [-4.228, -1.567, -2.24], [-1.513, 5.755, -2.24], [-4.228, 4.445, -2.24], [-6.72, 2.75, -2.24], [-4.005, 1.439, -2.24], [-4.984, 0.0, -1.417], [-7.476, -4.316, -1.417], [-2.492, 4.316, -1.417], [-2.492, 1.439, -0.823], [-4.984, 5.755, -0.823], [-7.476, 1.439, -0.823], [-0.757, 1.311, 0.0], [-5.741, -1.311, 0.0], [-0.979, 4.316, 0.0], [-3.249, 5.627, 0.0], [-0.757, 7.322, 0.0], [-3.471, 0.0, 0.0], [-5.741, 1.311, 0.0], [-3.249, 3.006, 0.0], [-5.963, 4.316, 0.0], [0.0, 2.878, 0.823], [-2.492, -1.439, 0.823], [-4.984, 2.878, 0.823], [-4.984, 0.0, 1.417], [-7.476, -4.316, 1.417], [-2.492, 4.316, 1.417], [-4.228, 1.567, 2.24], [-6.72, -0.128, 2.24], [-4.005, -1.439, 2.24], [-6.72, -2.75, 2.24], [-1.736, -0.128, 2.24], [-6.498, 2.878, 2.24], [-1.736, 5.884, 2.24], [-4.228, 4.188, 2.24], [-1.513, 2.878, 2.24], [-2.492, 1.439, 3.064], [-4.984, -2.878, 3.064], [0.0, 5.755, 3.064], [0.0, 2.878, 3.657], [-2.492, -1.439, 3.657], [-4.984, 2.878, 3.657], [-5.746, -1.573, 4.526], [-3.253, 0.122, 4.532], [-5.951, 1.449, 4.525], [-0.763, 7.066, 4.507], [-5.738, 4.444, 4.526], [-0.974, 1.448, 4.524], [-3.252, 2.754, 4.524], [-0.74, 4.434, 4.503], [-3.476, 5.762, 4.523], [-4.992, -0.007, 5.313], [-7.482, -4.318, 5.293], [-2.478, 4.324, 5.291], [-2.502, 1.444, 5.894], [-4.985, -2.881, 5.889], [0.012, 5.756, 5.883], [-1.716, 5.58, 6.7], [-6.748, 3.03, 6.752], [-1.528, 0.021, 6.757], [-6.475, 0.026, 6.764], [-1.745, 2.981, 6.788], [-4.02, 4.303, 6.797], [-4.232, -1.314, 6.811], [-4.206, 1.337, 6.814], [-6.698, -2.981, 6.821], [-2.445, 7.146, 7.475], [0.0, 2.918, 7.548], [-5.038, 2.886, 7.544], [-2.488, 4.229, 8.149], [-0.057, 0.027, 8.147], [-4.947, 0.078, 8.172], [-3.193, 5.861, 8.877], [-1.01, 7.177, 8.91], [-0.768, 4.192, 8.998], [-5.718, 4.229, 9.021], [-5.765, 1.602, 9.013], [-6.011, -1.332, 9.054], [-0.752, 1.566, 9.094], [-3.301, -0.123, 9.157], [-3.435, 2.905, 9.228], [-4.958, -2.786, 9.389], [-0.045, 5.784, 9.826], [-2.492, 1.402, 10.06], [-2.561, 7.133, 10.335], [-0.045, 2.932, 10.395], [-4.983, 2.858, 10.422], [-6.785, 2.917, 11.022], [-4.302, -2.11, 11.074], [-1.596, -0.036, 11.172], [-1.601, 5.796, 11.198], [-4.173, 1.38, 11.316], [-7.071, 0.18, 11.423], [-1.604, 2.535, 11.418], [-6.563, -3.059, 11.462], [-0.056, 8.517, 11.724], [-4.531, 4.051, 12.059], [-4.984, 5.713, 12.342], [-0.838, 5.099, 12.507], [-4.369, 0.91, 12.884], [-1.587, 2.884, 13.088], [-4.408, 3.568, 13.765], [-2.979, -0.767, 13.833], [-5.905, -0.741, 13.864], [-7.452, 3.57, 13.89], [-5.94, 1.749, 14.789], [-4.459, 6.042, 14.788], [-2.971, 1.757, 14.823], [-1.451, 6.151, 14.834], [-7.445, -2.528, 14.848], [-0.027, 4.223, 15.696], [-2.885, 4.221, 15.704], [-1.473, -0.074, 15.748], [-5.961, 4.248, 15.747], [-4.441, -0.097, 15.802], [-5.962, -1.952, 16.753], [-7.448, 2.363, 16.768], [-1.442, 2.371, 16.758], [-2.965, 6.67, 16.784], [-4.457, 2.38, 16.738], [-5.959, 0.514, 17.766], [-7.446, -3.809, 17.788], [-1.463, 4.838, 17.788], [-2.959, 0.519, 17.788], [-4.45, 4.825, 17.761], [-5.951, 2.985, 18.763], [-7.45, -1.326, 18.777], [-1.469, 7.305, 18.78], [-2.955, 2.991, 18.766], [-4.459, -1.326, 18.77], [-5.947, -3.223, 19.764], [-7.446, 1.1, 19.781], [-1.471, 1.096, 19.776], [-2.963, 5.415, 19.773], [-4.46, 1.099, 19.763], [-5.949, -0.754, 20.757], [-7.446, 3.561, 20.759], [-1.463, 3.574, 20.781], [-2.971, -0.752, 20.78], [-4.456, 3.573, 20.752], [-5.931, 1.717, 21.782], [-7.452, -2.582, 21.758], [-1.471, 6.024, 21.806], [-2.975, 1.722, 21.788], [-4.462, -2.594, 21.775]]}, "structure_relaxed_in_r2scan": {"lattice_angstrom": [[0.0, 8.633, 0.0], [-7.476, -4.317, 0.0], [0.561, 4.103, 38.522]], "species": ["Si", "Si", "Si", "Si", "Si", "Mo", "Mo", "Mo", "Mo", "Mo", "Si", "Si", "Si", "Si", "Si", "Si", "Si", "Si", "O", "Si", "O", "O", "O", "O", "O", "O", "O", "O", "Ga", "Ga", "Ga", "Ga", "Ga", "Ga", "O", "O", "O", "O", "O", "O", "O", "O", "O", "Ga", "Ga", "Ga", "Ga", "Ga", "Ga", "O", "O", "O", "O", "O", "O", "O", "O", "O", "Ga", "Ga", "Ga", "Ga", "Ga", "Ga", "O", "O", "O", "O", "O", "O", "O", "O", "O", "Ga", "Ga", "Ga", "Ga", "Ga", "Ga", "O", "O", "O", "O", "O", "O", "O", "O", "O", "Ga", "Ga", "Ga", "Ga", "Ga", "Ga", "O", "O", "O", "O", "O", "O", "O", "O", "O", "Ga", "Ga", "Ga", "Ga", "Ga", "Ga", "O", "O", "O", "O", "O", "O", "O", "O", "O", "Ga", "Ga", "Ga", "Ga", "Ga", "Ga", "O", "O", "O", "O", "O", "O", "O", "O", "O", "Ga", "Ga", "Ga", "Ga", "Ga", "Ga", "O", "O", "O", "O", "O", "O", "O", "O", "O", "Ga", "Ga", "Ga", "Ga", "Ga", "Ga", "O", "O", "O", "O", "O", "O", "O", "O", "O", "Ga", "Ga", "Ga", "Ga", "Ga", "Ga", "O", "O", "O", "O", "O", "O", "O", "O", "Si", "O", "Si", "Si", "Si", "Si", "Si", "Si", "Si", "Si", "Mo", "Mo", "Mo", "Mo", "Mo", "Si", "Si", "Si", "Si", "Si", "Si", "Si", "Si", "Si", "Si", "Mo", "Mo", "Mo", "Mo", "Mo", "Si", "Si", "Si", "Si", "Si", "Si", "Si", "Si", "Si", "Si", "Mo", "Mo", "Mo", "Mo", "Mo", "Si", "Si", "Si", "Si", "Si"], "cartesian_positions_angstrom": [[-2.056, 4.401, -15.736], [-3.61, 0.081, -15.714], [-6.611, 0.076, -15.711], [-0.549, 0.074, -15.654], [-5.188, 4.394, -15.701], [-5.078, -1.751, -14.889], [-6.593, 2.473, -14.797], [-0.599, 2.509, -14.803], [-2.135, 6.919, -14.758], [-3.585, 2.634, -14.616], [-5.09, 0.723, -13.882], [-3.675, 5.077, -13.9], [-0.651, 5.147, -13.759], [-2.046, 0.801, -13.734], [-6.541, -2.913, -13.127], [-1.848, 3.377, -12.847], [-5.592, 3.545, -12.516], [-2.467, -1.384, -12.342], [-2.024, 0.254, -11.991], [-5.02, 0.132, -11.718], [-4.055, -1.26, -11.383], [-6.58, -2.593, -11.4], [-4.469, 4.143, -11.268], [-1.63, 2.926, -11.244], [-6.456, 2.827, -11.202], [-6.549, 0.019, -11.096], [-1.783, 6.427, -11.056], [-4.263, 1.363, -10.924], [-2.461, 1.45, -10.424], [-5.009, 5.725, -10.398], [-0.033, 5.846, -10.396], [0.015, 2.91, -10.087], [-4.999, 2.861, -9.816], [-2.449, 7.108, -9.416], [-0.945, 1.424, -9.155], [-0.767, 4.472, -9.106], [-5.728, -1.577, -9.044], [-3.498, 5.673, -8.994], [-3.199, 0.071, -8.945], [-3.249, 2.715, -8.956], [-5.736, 4.449, -8.938], [-5.962, 1.474, -8.863], [-0.683, 7.103, -8.875], [-2.431, 4.25, -8.188], [-5.023, -0.023, -8.158], [-7.457, -4.23, -8.152], [-2.521, 1.44, -7.554], [-4.979, 5.72, -7.552], [-7.423, 1.472, -7.52], [-4.214, -1.333, -6.762], [-1.71, 2.995, -6.77], [-1.723, 5.633, -6.771], [-1.511, 0.023, -6.748], [-6.722, -2.988, -6.741], [-3.981, 4.302, -6.721], [-6.499, -0.016, -6.728], [-4.227, 1.287, -6.711], [-6.705, 3.031, -6.666], [0.0, 2.878, -5.897], [-2.483, -1.435, -5.895], [-4.969, 2.873, -5.894], [-4.982, -0.001, -5.309], [-7.462, -4.322, -5.305], [-2.497, 4.324, -5.327], [-3.245, -0.132, -4.49], [-0.754, 1.566, -4.491], [-3.46, 2.876, -4.491], [-5.732, 4.195, -4.471], [-3.246, 5.888, -4.493], [-5.96, -1.439, -4.488], [-0.762, 4.192, -4.499], [-5.737, 1.561, -4.474], [-0.983, 7.195, -4.488], [-2.492, 1.439, -3.657], [-4.984, -2.878, -3.657], [0.0, 5.755, -3.657], [0.0, 2.878, -3.064], [-2.492, -1.439, -3.064], [-4.984, 2.878, -3.064], [-6.72, 0.128, -2.24], [-1.736, 2.75, -2.24], [-6.498, -2.878, -2.24], [-1.736, 0.128, -2.24], [-4.228, -1.567, -2.24], [-1.513, 5.755, -2.24], [-4.228, 4.445, -2.24], [-6.72, 2.75, -2.24], [-4.005, 1.439, -2.24], [-4.984, 0.0, -1.417], [-7.476, -4.316, -1.417], [-2.492, 4.316, -1.417], [-2.492, 1.439, -0.823], [-4.984, 5.755, -0.823], [-7.476, 1.439, -0.823], [-0.757, 1.311, 0.0], [-5.741, -1.311, 0.0], [-0.979, 4.316, 0.0], [-3.249, 5.627, 0.0], [-0.757, 7.322, 0.0], [-3.471, 0.0, 0.0], [-5.741, 1.311, 0.0], [-3.249, 3.006, 0.0], [-5.963, 4.316, 0.0], [0.0, 2.878, 0.823], [-2.492, -1.439, 0.823], [-4.984, 2.878, 0.823], [-4.984, 0.0, 1.417], [-7.476, -4.316, 1.417], [-2.492, 4.316, 1.417], [-4.228, 1.567, 2.24], [-6.72, -0.128, 2.24], [-4.005, -1.439, 2.24], [-6.72, -2.75, 2.24], [-1.736, -0.128, 2.24], [-6.498, 2.878, 2.24], [-1.736, 5.884, 2.24], [-4.228, 4.188, 2.24], [-1.513, 2.878, 2.24], [-2.492, 1.439, 3.064], [-4.984, -2.878, 3.064], [0.0, 5.755, 3.064], [0.0, 2.878, 3.657], [-2.492, -1.439, 3.657], [-4.984, 2.878, 3.657], [-5.736, -1.572, 4.494], [-3.252, 0.125, 4.5], [-5.949, 1.44, 4.492], [-0.751, 7.071, 4.476], [-5.735, 4.448, 4.492], [-0.973, 1.439, 4.49], [-3.245, 2.75, 4.492], [-0.746, 4.438, 4.473], [-3.473, 5.754, 4.489], [-4.987, -0.009, 5.328], [-7.471, -4.316, 5.309], [-2.476, 4.321, 5.306], [-2.487, 1.438, 5.898], [-4.97, -2.882, 5.896], [0.021, 5.759, 5.894], [-1.714, 5.6, 6.668], [-6.712, 3.028, 6.714], [-1.508, 0.015, 6.729], [-6.466, 0.014, 6.723], [-1.731, 2.987, 6.744], [-3.996, 4.293, 6.749], [-4.208, -1.317, 6.773], [-4.196, 1.321, 6.773], [-6.7, -2.984, 6.763], [-2.431, 7.159, 7.52], [0.013, 2.912, 7.553], [-5.005, 2.877, 7.556], [-2.462, 4.229, 8.155], [-0.028, 0.021, 8.157], [-4.911, 0.064, 8.189], [-3.166, 5.846, 8.876], [-0.967, 7.158, 8.865], [-0.739, 4.183, 8.942], [-5.68, 4.242, 8.947], [-5.727, 1.597, 8.961], [-5.977, -1.359, 8.999], [-0.73, 1.575, 9.045], [-3.244, -0.157, 9.107], [-3.423, 2.89, 9.159], [-4.93, -2.796, 9.426], [-0.001, 5.771, 9.816], [-2.457, 1.404, 10.087], [-2.512, 7.105, 10.394], [-0.005, 2.907, 10.399], [-4.935, 2.86, 10.431], [-6.736, 2.946, 10.93], [-4.258, -2.108, 11.061], [-1.542, -0.023, 11.103], [-1.464, 5.8, 11.196], [-4.096, 1.386, 11.249], [-6.952, 0.173, 11.277], [-1.575, 2.588, 11.398], [-6.523, -3.06, 11.385], [-0.012, 8.498, 11.723], [-4.486, 4.062, 11.994], [-4.933, 5.7, 12.351], [-0.61, 5.084, 12.508], [-4.292, 0.93, 12.854], [-1.536, 2.904, 13.124], [-4.485, 3.517, 13.738], [-3.087, -0.827, 13.771], [-6.114, -0.758, 13.92], [-7.52, 3.592, 13.889], [-6.016, 1.685, 14.63], [-4.571, 6.034, 14.766], [-3.038, 1.804, 14.815], [-1.536, 6.16, 14.806], [-7.524, -2.554, 14.888], [-0.143, 4.235, 15.716], [-2.982, 4.248, 15.666], [-1.565, -0.074, 15.717], [-6.043, 4.242, 15.724], [-4.489, -0.088, 15.753], [-6.03, -1.942, 16.774], [-7.524, 2.368, 16.736], [-1.531, 2.372, 16.777], [-3.042, 6.678, 16.761], [-4.544, 2.375, 16.72], [-6.028, 0.524, 17.745], [-7.516, -3.811, 17.784], [-1.544, 4.844, 17.782], [-3.04, 0.522, 17.785], [-4.526, 4.835, 17.741], [-6.024, 2.988, 18.753], [-7.526, -1.328, 18.769], [-1.54, 7.305, 18.763], [-3.035, 2.995, 18.764], [-4.528, -1.324, 18.771], [-6.021, -3.204, 19.766], [-7.522, 1.118, 19.771], [-1.535, 1.112, 19.766], [-3.036, 5.437, 19.773], [-4.536, 1.121, 19.753], [-6.025, -0.733, 20.743], [-7.525, 3.584, 20.756], [-1.536, 3.593, 20.781], [-3.036, -0.734, 20.79], [-4.527, 3.599, 20.734], [-6.011, 1.734, 21.751], [-7.524, -2.574, 21.763], [-1.545, 6.048, 21.816], [-3.035, 1.732, 21.748], [-4.528, -2.573, 21.8]]}}, {"contact_face": "(101)", "contact_strains_percent": [2.2, -6.6], "area_angstrom2": 64.5, "formula": "Ga61Mo20O99Si47", "electron_barrier_eV": 0.15, "hole_barrier_eV": 4.48, "interface_energy_J_per_m2": 0.33, "rough_electron_barriers_at_the_semiconductors_upper_and_lower_faces_from_the_field_in_its_middle_eV": [0.64, -0.35], "k_mesh": [4, 4, 1], "largest_force_eV_per_angstrom": 0.061, "relaxation_settled": true, "thickest_mixed_layer_angstrom": 2.2, "contact_atoms": 67, "contact_atoms_over_3.6_angstrom_from_the_semiconductors": 42, "structure_from_the_learned_potential": {"lattice_angstrom": [[0.0, 8.633, 0.0], [-7.476, -4.317, 0.0], [2.565, 5.224, 38.351]], "species": ["Si", "Si", "Si", "Si", "Si", "Mo", "Mo", "Mo", "Mo", "Mo", "Si", "Si", "Ga", "Si", "Si", "Si", "Si", "Si", "O", "O", "Si", "O", "O", "O", "O", "O", "O", "O", "Ga", "Ga", "Ga", "Ga", "Ga", "Ga", "O", "O", "O", "O", "O", "O", "O", "O", "O", "Ga", "Ga", "Ga", "Ga", "Ga", "Ga", "O", "O", "O", "O", "O", "O", "O", "O", "O", "Ga", "Ga", "Ga", "Ga", "Ga", "Ga", "O", "O", "O", "O", "O", "O", "O", "O", "O", "Ga", "Ga", "Ga", "Ga", "Ga", "Ga", "O", "O", "O", "O", "O", "O", "O", "O", "O", "Ga", "Ga", "Ga", "Ga", "Ga", "Ga", "O", "O", "O", "O", "O", "O", "O", "O", "O", "Ga", "Ga", "Ga", "Ga", "Ga", "Ga", "O", "O", "O", "O", "O", "O", "O", "O", "O", "Ga", "Ga", "Ga", "Ga", "Ga", "Ga", "O", "O", "O", "O", "O", "O", "O", "O", "O", "Ga", "Ga", "Ga", "Ga", "Ga", "Ga", "O", "O", "O", "O", "O", "O", "O", "O", "O", "Ga", "Ga", "Ga", "Ga", "Ga", "Ga", "O", "O", "O", "O", "O", "O", "O", "O", "O", "Ga", "Ga", "Ga", "Ga", "Ga", "Ga", "O", "O", "O", "O", "O", "O", "O", "O", "O", "Si", "Si", "Si", "Si", "Si", "Si", "Si", "Si", "Si", "Mo", "Mo", "Mo", "Mo", "Mo", "Si", "Si", "Si", "Si", "Si", "Si", "Si", "Si", "Si", "Si", "Mo", "Mo", "Mo", "Mo", "Mo", "Si", "Si", "Si", "Si", "Si", "Si", "Si", "Si", "Si", "Si", "Mo", "Mo", "Mo", "Mo", "Mo", "Si", "Si", "Si", "Si", "Si"], "cartesian_positions_angstrom": [[-3.005, 0.03, -15.852], [-7.485, 0.865, -15.758], [-5.98, 3.432, -15.827], [-1.493, 2.61, -15.805], [-4.477, 6.05, -15.744], [-0.669, 0.388, -14.92], [-6.653, -1.349, -14.81], [-2.12, 6.46, -14.822], [-5.154, 1.22, -14.796], [-3.615, 3.82, -14.897], [-2.836, 1.641, -13.94], [-1.369, 4.223, -13.826], [-5.804, 4.935, -13.806], [-7.283, 2.591, -13.728], [-4.237, -1.032, -13.732], [-2.002, -0.355, -12.964], [-6.362, -1.367, -12.369], [-5.486, 1.36, -12.35], [-4.653, -1.56, -12.05], [-6.773, 2.477, -11.964], [-2.49, 4.276, -11.732], [-6.494, 0.129, -11.528], [-2.01, -0.226, -11.289], [-1.837, 5.683, -11.104], [-6.797, -2.464, -11.183], [-1.753, 2.945, -11.053], [-4.083, 4.333, -11.243], [-4.373, 1.708, -11.171], [-0.064, 5.719, -10.386], [-2.601, 1.376, -10.387], [-5.042, -2.891, -10.4], [-2.46, 7.162, -9.82], [-4.918, 2.886, -9.736], [-0.112, 2.766, -9.672], [-5.834, 4.401, -9.184], [-0.738, 7.06, -9.092], [-3.335, 0.068, -9.095], [-6.011, 1.456, -9.071], [-0.736, 4.406, -9.0], [-3.533, 5.796, -9.027], [-1.065, 1.327, -9.003], [-5.763, -1.561, -9.021], [-3.26, 2.732, -8.913], [-5.011, 0.007, -8.163], [-0.005, 8.597, -8.147], [-2.513, 4.334, -8.12], [-7.469, 1.424, -7.535], [-2.499, 1.441, -7.502], [-4.986, -2.82, -7.518], [-1.748, 5.641, -6.804], [-6.712, 3.006, -6.804], [-6.738, -3.003, -6.815], [-1.525, -0.026, -6.779], [-6.498, -0.016, -6.781], [-4.037, 4.331, -6.798], [-4.254, 1.314, -6.785], [-1.725, 3.017, -6.756], [-4.217, -1.28, -6.76], [0.002, 2.875, -5.888], [-2.496, -1.441, -5.889], [-4.988, 2.886, -5.898], [-4.982, 0.004, -5.296], [-7.485, -4.322, -5.296], [-2.487, 4.311, -5.283], [-3.241, -0.121, -4.52], [-0.765, 1.566, -4.532], [-3.472, 2.871, -4.532], [-5.74, 4.198, -4.538], [-3.257, 5.881, -4.532], [-5.961, -1.45, -4.531], [-0.747, 4.196, -4.524], [-5.752, 1.574, -4.532], [-0.977, 7.179, -4.532], [-2.492, 1.439, -3.657], [-4.984, -2.878, -3.657], [0.0, 5.755, -3.657], [0.0, 2.878, -3.064], [-2.492, -1.439, -3.064], [-4.984, 2.878, -3.064], [-6.72, 0.128, -2.24], [-1.736, 2.75, -2.24], [-6.498, -2.878, -2.24], [-1.736, 0.128, -2.24], [-4.228, -1.567, -2.24], [-1.513, 5.755, -2.24], [-4.228, 4.445, -2.24], [-6.72, 2.75, -2.24], [-4.005, 1.439, -2.24], [-4.984, 0.0, -1.417], [-7.476, -4.316, -1.417], [-2.492, 4.316, -1.417], [-2.492, 1.439, -0.823], [-4.984, 5.755, -0.823], [-7.476, 1.439, -0.823], [-0.757, 1.311, 0.0], [-5.741, -1.311, 0.0], [-0.979, 4.316, 0.0], [-3.249, 5.627, 0.0], [-0.757, 7.322, 0.0], [-3.471, 0.0, 0.0], [-5.741, 1.311, 0.0], [-3.249, 3.006, 0.0], [-5.963, 4.316, 0.0], [0.0, 2.878, 0.823], [-2.492, -1.439, 0.823], [-4.984, 2.878, 0.823], [-4.984, 0.0, 1.417], [-7.476, -4.316, 1.417], [-2.492, 4.316, 1.417], [-4.228, 1.567, 2.24], [-6.72, -0.128, 2.24], [-4.005, -1.439, 2.24], [-6.72, -2.75, 2.24], [-1.736, -0.128, 2.24], [-6.498, 2.878, 2.24], [-1.736, 5.884, 2.24], [-4.228, 4.188, 2.24], [-1.513, 2.878, 2.24], [-2.492, 1.439, 3.064], [-4.984, -2.878, 3.064], [0.0, 5.755, 3.064], [0.0, 2.878, 3.657], [-2.492, -1.439, 3.657], [-4.984, 2.878, 3.657], [-5.743, -1.569, 4.504], [-3.242, 0.129, 4.502], [-5.963, 1.446, 4.498], [-0.768, 7.063, 4.508], [-5.731, 4.444, 4.502], [-0.977, 1.444, 4.507], [-3.255, 2.753, 4.515], [-0.757, 4.444, 4.511], [-3.465, 5.758, 4.515], [-4.984, 0.005, 5.288], [-7.47, -4.319, 5.291], [-2.492, 4.316, 5.317], [-2.489, 1.449, 5.895], [-4.981, -2.877, 5.894], [-0.008, 5.754, 5.895], [-6.737, 3.01, 6.725], [-6.495, 0.008, 6.734], [-4.216, -1.313, 6.743], [-6.721, -3.019, 6.74], [-4.219, 1.3, 6.746], [-1.736, 3.013, 6.763], [-1.518, 0.016, 6.763], [-1.74, 5.62, 6.785], [-4.01, 4.33, 6.789], [-5.003, 2.866, 7.497], [-2.49, 7.202, 7.512], [-7.46, -1.439, 7.506], [-4.975, -0.004, 8.134], [-0.027, 0.012, 8.137], [-2.492, 4.315, 8.188], [-5.922, -1.474, 8.914], [-5.752, 1.592, 8.934], [-5.789, 4.153, 8.997], [-0.945, 7.187, 8.998], [-3.447, 2.85, 9.006], [-0.757, 1.592, 9.019], [-3.236, -0.118, 9.033], [-0.748, 4.23, 9.028], [-3.285, 5.898, 9.087], [-5.04, 5.674, 9.765], [-7.42, 1.462, 9.882], [-2.474, 1.452, 9.916], [-4.958, 2.828, 10.296], [-2.442, -1.391, 10.302], [-0.035, 2.937, 10.301], [-6.437, 0.063, 11.024], [-1.475, 5.852, 11.176], [-4.236, 4.34, 11.184], [-4.137, 1.317, 11.195], [-1.596, 0.134, 11.202], [-6.353, -2.587, 11.193], [-1.764, 2.78, 11.284], [-6.525, 2.688, 11.421], [-3.864, -1.222, 11.706], [-5.043, 0.131, 11.934], [-1.243, 5.764, 12.784], [-1.426, 0.38, 12.811], [-6.037, -2.595, 12.816], [-4.436, 4.392, 12.841], [-2.256, 2.608, 12.908], [-6.461, 2.455, 13.081], [-3.604, -1.597, 13.457], [-0.432, 3.826, 13.736], [-5.621, -0.414, 14.419], [-4.378, 2.385, 14.488], [-2.73, 4.856, 14.558], [-1.292, 7.457, 14.578], [0.002, 1.502, 14.663], [-3.38, 0.149, 15.416], [-6.435, 3.572, 15.472], [-4.991, -2.592, 15.5], [-2.006, 2.629, 15.597], [-0.447, 5.306, 15.607], [-1.136, 0.412, 16.582], [-2.616, 6.5, 16.514], [-7.061, -1.256, 16.532], [-4.104, 3.871, 16.486], [-5.564, 1.282, 16.442], [-3.264, 1.671, 17.553], [-4.735, -0.921, 17.506], [-1.749, 4.275, 17.552], [-6.246, -3.497, 17.544], [-0.247, 6.868, 17.553], [-5.38, 2.908, 18.522], [-6.872, 0.328, 18.535], [-3.894, 5.493, 18.527], [-0.902, 2.061, 18.542], [-2.403, -0.547, 18.55], [-0.014, 8.446, 19.54], [-1.512, 5.853, 19.541], [-5.988, -1.91, 19.527], [-3.005, 3.268, 19.538], [-4.503, 0.663, 19.533], [-2.152, 1.052, 20.518], [-3.65, -1.549, 20.536], [-0.662, 3.637, 20.544], [-5.15, 4.506, 20.525], [-6.642, 1.905, 20.519], [-4.266, 2.298, 21.538], [-5.79, -0.318, 21.566], [-2.82, 4.857, 21.583], [-7.284, -2.895, 21.548], [-1.313, 7.47, 21.547]]}, "structure_relaxed_in_r2scan": {"lattice_angstrom": [[0.0, 8.633, 0.0], [-7.476, -4.317, 0.0], [2.748, 5.252, 38.397]], "species": ["Si", "Si", "Si", "Si", "Si", "Mo", "Mo", "Mo", "Mo", "Mo", "Si", "Si", "Ga", "Si", "Si", "Si", "Si", "Si", "O", "O", "Si", "O", "O", "O", "O", "O", "O", "O", "Ga", "Ga", "Ga", "Ga", "Ga", "Ga", "O", "O", "O", "O", "O", "O", "O", "O", "O", "Ga", "Ga", "Ga", "Ga", "Ga", "Ga", "O", "O", "O", "O", "O", "O", "O", "O", "O", "Ga", "Ga", "Ga", "Ga", "Ga", "Ga", "O", "O", "O", "O", "O", "O", "O", "O", "O", "Ga", "Ga", "Ga", "Ga", "Ga", "Ga", "O", "O", "O", "O", "O", "O", "O", "O", "O", "Ga", "Ga", "Ga", "Ga", "Ga", "Ga", "O", "O", "O", "O", "O", "O", "O", "O", "O", "Ga", "Ga", "Ga", "Ga", "Ga", "Ga", "O", "O", "O", "O", "O", "O", "O", "O", "O", "Ga", "Ga", "Ga", "Ga", "Ga", "Ga", "O", "O", "O", "O", "O", "O", "O", "O", "O", "Ga", "Ga", "Ga", "Ga", "Ga", "Ga", "O", "O", "O", "O", "O", "O", "O", "O", "O", "Ga", "Ga", "Ga", "Ga", "Ga", "Ga", "O", "O", "O", "O", "O", "O", "O", "O", "O", "Ga", "Ga", "Ga", "Ga", "Ga", "Ga", "O", "O", "O", "O", "O", "O", "O", "O", "O", "Si", "Si", "Si", "Si", "Si", "Si", "Si", "Si", "Si", "Mo", "Mo", "Mo", "Mo", "Mo", "Si", "Si", "Si", "Si", "Si", "Si", "Si", "Si", "Si", "Si", "Mo", "Mo", "Mo", "Mo", "Mo", "Si", "Si", "Si", "Si", "Si", "Si", "Si", "Si", "Si", "Si", "Mo", "Mo", "Mo", "Mo", "Mo", "Si", "Si", "Si", "Si", "Si"], "cartesian_positions_angstrom": [[-3.189, 0.031, -15.906], [-7.687, 0.857, -15.812], [-6.182, 3.449, -15.892], [-1.688, 2.624, -15.842], [-4.676, 6.045, -15.771], [-0.848, 0.416, -15.021], [-6.848, -1.314, -14.813], [-2.325, 6.47, -14.927], [-5.359, 1.238, -14.761], [-3.848, 3.78, -14.968], [-2.976, 1.604, -13.986], [-1.634, 4.236, -13.842], [-5.951, 4.908, -13.827], [-7.558, 2.606, -13.955], [-4.325, -0.957, -13.757], [-2.033, -0.424, -12.98], [-6.422, -1.323, -12.404], [-5.531, 1.494, -12.259], [-4.718, -1.55, -12.079], [-6.37, 2.643, -11.274], [-2.385, 4.305, -11.663], [-6.542, 0.184, -11.529], [-1.972, -0.259, -11.276], [-1.746, 5.7, -10.98], [-6.784, -2.428, -11.16], [-1.684, 2.961, -10.95], [-3.985, 4.337, -11.147], [-4.22, 1.574, -11.187], [0.028, 5.752, -10.278], [-2.545, 1.35, -10.4], [-5.03, -2.867, -10.455], [-2.391, 7.162, -9.796], [-4.942, 2.898, -9.895], [-0.097, 2.79, -9.678], [-5.745, 4.462, -9.079], [-0.71, 7.063, -8.958], [-3.254, 0.068, -9.011], [-5.947, 1.447, -8.926], [-0.702, 4.406, -8.909], [-3.49, 5.827, -8.983], [-1.019, 1.343, -8.957], [-5.737, -1.535, -9.001], [-3.294, 2.73, -8.888], [-4.968, 0.009, -8.157], [0.046, 8.611, -8.137], [-2.515, 4.316, -8.145], [-7.44, 1.421, -7.496], [-2.493, 1.433, -7.535], [-4.972, -2.842, -7.581], [-1.73, 5.627, -6.743], [-6.699, 3.015, -6.726], [-6.708, -3.003, -6.766], [-1.507, -0.01, -6.72], [-6.483, -0.016, -6.698], [-4.009, 4.342, -6.745], [-4.219, 1.297, -6.711], [-1.725, 3.002, -6.723], [-4.221, -1.302, -6.726], [0.006, 2.866, -5.89], [-2.493, -1.439, -5.899], [-4.961, 2.885, -5.903], [-4.981, -0.0, -5.302], [-7.476, -4.324, -5.303], [-2.481, 4.321, -5.308], [-3.246, -0.13, -4.478], [-0.752, 1.564, -4.492], [-3.465, 2.883, -4.494], [-5.736, 4.192, -4.494], [-3.246, 5.883, -4.49], [-5.962, -1.445, -4.484], [-0.754, 4.188, -4.484], [-5.739, 1.572, -4.485], [-0.975, 7.188, -4.49], [-2.492, 1.439, -3.657], [-4.984, -2.878, -3.657], [0.0, 5.755, -3.657], [0.0, 2.878, -3.064], [-2.492, -1.439, -3.064], [-4.984, 2.878, -3.064], [-6.72, 0.128, -2.24], [-1.736, 2.75, -2.24], [-6.498, -2.878, -2.24], [-1.736, 0.128, -2.24], [-4.228, -1.567, -2.24], [-1.513, 5.755, -2.24], [-4.228, 4.445, -2.24], [-6.72, 2.75, -2.24], [-4.005, 1.439, -2.24], [-4.984, 0.0, -1.417], [-7.476, -4.316, -1.417], [-2.492, 4.316, -1.417], [-2.492, 1.439, -0.823], [-4.984, 5.755, -0.823], [-7.476, 1.439, -0.823], [-0.757, 1.311, 0.0], [-5.741, -1.311, 0.0], [-0.979, 4.316, 0.0], [-3.249, 5.627, 0.0], [-0.757, 7.322, 0.0], [-3.471, 0.0, 0.0], [-5.741, 1.311, 0.0], [-3.249, 3.006, 0.0], [-5.963, 4.316, 0.0], [0.0, 2.878, 0.823], [-2.492, -1.439, 0.823], [-4.984, 2.878, 0.823], [-4.984, 0.0, 1.417], [-7.476, -4.316, 1.417], [-2.492, 4.316, 1.417], [-4.228, 1.567, 2.24], [-6.72, -0.128, 2.24], [-4.005, -1.439, 2.24], [-6.72, -2.75, 2.24], [-1.736, -0.128, 2.24], [-6.498, 2.878, 2.24], [-1.736, 5.884, 2.24], [-4.228, 4.188, 2.24], [-1.513, 2.878, 2.24], [-2.492, 1.439, 3.064], [-4.984, -2.878, 3.064], [0.0, 5.755, 3.064], [0.0, 2.878, 3.657], [-2.492, -1.439, 3.657], [-4.984, 2.878, 3.657], [-5.739, -1.568, 4.471], [-3.246, 0.132, 4.468], [-5.962, 1.438, 4.466], [-0.761, 7.064, 4.476], [-5.735, 4.446, 4.471], [-0.979, 1.438, 4.475], [-3.25, 2.753, 4.484], [-0.761, 4.446, 4.479], [-3.466, 5.749, 4.481], [-4.982, 0.002, 5.296], [-7.471, -4.32, 5.299], [-2.491, 4.314, 5.327], [-2.487, 1.446, 5.902], [-4.981, -2.88, 5.9], [-0.004, 5.752, 5.901], [-6.724, 3.01, 6.687], [-6.495, -0.002, 6.695], [-4.206, -1.309, 6.69], [-6.728, -3.02, 6.698], [-4.223, 1.301, 6.71], [-1.731, 3.012, 6.726], [-1.511, 0.002, 6.717], [-1.742, 5.62, 6.742], [-4.008, 4.319, 6.748], [-4.998, 2.864, 7.518], [-2.49, 7.197, 7.512], [-7.458, -1.442, 7.517], [-4.974, -0.01, 8.14], [-0.022, 0.008, 8.144], [-2.493, 4.31, 8.202], [-5.906, -1.506, 8.845], [-5.76, 1.589, 8.891], [-5.781, 4.148, 8.966], [-0.934, 7.172, 8.954], [-3.456, 2.844, 8.972], [-0.773, 1.586, 8.966], [-3.214, -0.128, 8.958], [-0.741, 4.214, 8.977], [-3.287, 5.892, 9.023], [-5.027, 5.664, 9.786], [-7.411, 1.441, 9.902], [-2.486, 1.446, 9.93], [-4.967, 2.809, 10.319], [-2.425, -1.383, 10.274], [-0.06, 2.91, 10.293], [-6.433, 0.016, 10.922], [-1.493, 5.85, 11.117], [-4.273, 4.338, 11.162], [-4.135, 1.263, 11.083], [-1.6, 0.138, 11.164], [-6.374, -2.617, 11.137], [-1.757, 2.781, 11.245], [-6.512, 2.578, 11.43], [-3.895, -1.268, 11.558], [-5.035, 0.076, 11.863], [-1.266, 5.819, 12.744], [-1.396, 0.367, 12.795], [-6.028, -2.544, 12.777], [-4.474, 4.389, 12.848], [-2.266, 2.596, 12.907], [-6.455, 2.185, 13.114], [-3.632, -1.669, 13.373], [-0.434, 3.891, 13.704], [-5.602, -0.364, 14.281], [-4.388, 2.431, 14.496], [-2.7, 4.824, 14.475], [-1.328, 7.457, 14.564], [-0.016, 1.514, 14.584], [-3.411, 0.183, 15.363], [-6.456, 3.611, 15.419], [-5.024, -2.556, 15.457], [-2.014, 2.648, 15.581], [-0.432, 5.336, 15.586], [-1.14, 0.434, 16.54], [-2.626, 6.505, 16.49], [-7.066, -1.245, 16.502], [-4.124, 3.912, 16.483], [-5.568, 1.327, 16.441], [-3.263, 1.7, 17.529], [-4.737, -0.896, 17.476], [-1.744, 4.293, 17.515], [-6.246, -3.472, 17.52], [-0.256, 6.885, 17.527], [-5.393, 2.938, 18.499], [-6.878, 0.353, 18.514], [-3.898, 5.521, 18.505], [-0.906, 2.077, 18.51], [-2.404, -0.517, 18.517], [-0.029, 8.479, 19.526], [-1.528, 5.885, 19.517], [-6.01, -1.881, 19.502], [-3.018, 3.295, 19.522], [-4.518, 0.703, 19.514], [-2.166, 1.081, 20.502], [-3.671, -1.52, 20.507], [-0.684, 3.669, 20.518], [-5.154, 4.534, 20.514], [-6.658, 1.94, 20.499], [-4.27, 2.342, 21.517], [-5.804, -0.289, 21.518], [-2.828, 4.898, 21.556], [-7.296, -2.876, 21.532], [-1.334, 7.482, 21.524]]}}, {"contact_face": "(110)", "contact_strains_percent": [-4.4, -4.7], "area_angstrom2": 64.5, "formula": "Ga54Mo24O81Si50", "electron_barrier_eV": 0.82, "hole_barrier_eV": 3.8, "interface_energy_J_per_m2": 2.05, "rough_electron_barriers_at_the_semiconductors_upper_and_lower_faces_from_the_field_in_its_middle_eV": [2.45, -0.8], "k_mesh": [4, 4, 1], "largest_force_eV_per_angstrom": 0.065, "relaxation_settled": true, "thickest_mixed_layer_angstrom": 0.2, "contact_atoms": 74, "contact_atoms_over_3.6_angstrom_from_the_semiconductors": 50, "structure_from_the_learned_potential": {"lattice_angstrom": [[0.0, 8.633, 0.0], [-7.476, -4.317, 0.0], [0.123, -3.818, 36.309]], "species": ["Mo", "Si", "Mo", "Si", "Si", "Si", "Si", "Mo", "Si", "Mo", "Si", "Si", "Si", "Si", "Mo", "Mo", "Si", "Si", "Mo", "Si", "Si", "Si", "Mo", "Ga", "Ga", "Ga", "Si", "Si", "O", "O", "O", "O", "O", "O", "O", "O", "O", "Ga", "Ga", "Ga", "Ga", "Ga", "Ga", "O", "O", "O", "O", "O", "O", "O", "O", "O", "Ga", "Ga", "Ga", "Ga", "Ga", "Ga", "O", "O", "O", "O", "O", "O", "O", "O", "O", "Ga", "Ga", "Ga", "Ga", "Ga", "Ga", "O", "O", "O", "O", "O", "O", "O", "O", "O", "Ga", "Ga", "Ga", "Ga", "Ga", "Ga", "O", "O", "O", "O", "O", "O", "O", "O", "O", "Ga", "Ga", "Ga", "Ga", "Ga", "Ga", "O", "O", "O", "O", "O", "O", "O", "O", "O", "Ga", "Ga", "Ga", "Ga", "Ga", "Ga", "O", "O", "O", "O", "O", "O", "O", "O", "O", "Ga", "Ga", "Ga", "Ga", "Ga", "Ga", "O", "O", "O", "O", "O", "O", "O", "O", "O", "Ga", "Ga", "Ga", "Ga", "Ga", "Ga", "O", "O", "O", "O", "O", "O", "O", "O", "O", "Ga", "Ga", "Si", "Ga", "Si", "Si", "Si", "Si", "Si", "Si", "Si", "Si", "Mo", "Mo", "Mo", "Mo", "Si", "Si", "Si", "Mo", "Si", "Si", "Si", "Mo", "Mo", "Mo", "Si", "Si", "Si", "Si", "Si", "Si", "Mo", "Mo", "Mo", "Mo", "Si", "Si", "Si", "Si", "Si", "Si", "Si", "Si", "Mo", "Mo", "Mo", "Mo", "Si", "Si", "Si", "Si"], "cartesian_positions_angstrom": [[-0.092, 6.432, -14.863], [-5.093, -2.177, -14.797], [-3.846, 4.301, -14.821], [-6.336, -0.022, -14.768], [-1.353, 4.308, -14.772], [-2.598, 2.132, -14.749], [-5.096, 2.142, -14.749], [-3.849, -0.022, -14.777], [-6.359, 4.289, -14.745], [-0.105, 2.14, -14.765], [-2.579, 6.472, -14.733], [-1.336, -0.051, -14.673], [-4.448, 5.378, -12.604], [-6.981, 1.151, -12.578], [-5.691, 3.215, -12.532], [-1.944, 5.463, -12.522], [-0.764, 3.224, -12.486], [-3.218, 3.29, -12.49], [-2.029, 1.104, -12.481], [-4.489, 1.045, -12.447], [-7.06, -3.321, -12.439], [-3.204, -1.04, -12.424], [-5.744, -1.117, -12.422], [-4.938, -2.58, -10.242], [-6.723, -0.277, -10.138], [-5.191, 2.87, -10.035], [-1.656, 6.016, -10.049], [-2.405, 1.372, -9.989], [-3.258, 2.785, -9.337], [-3.19, 5.725, -9.292], [-0.904, 4.597, -9.217], [-0.763, 7.069, -9.088], [-5.935, 1.258, -9.074], [-5.713, 4.577, -9.07], [-3.219, 0.296, -8.971], [-1.071, 1.447, -8.952], [-5.639, -1.476, -8.855], [-0.016, 0.015, -8.269], [-2.572, 4.197, -8.184], [-4.84, 0.052, -8.047], [-7.455, 1.459, -7.657], [-5.088, -2.84, -7.443], [-2.411, 1.337, -7.38], [-6.671, 3.02, -6.884], [-4.033, 4.324, -6.854], [-1.723, 5.579, -6.811], [-1.76, 3.007, -6.802], [-6.501, 0.026, -6.76], [-6.803, -2.989, -6.753], [-4.181, -1.322, -6.728], [-4.185, 1.338, -6.708], [-1.468, -0.102, -6.726], [0.001, 2.928, -5.905], [-2.459, -1.519, -5.9], [-5.006, 2.893, -5.91], [-4.974, 0.005, -5.25], [-7.493, -4.31, -5.324], [-2.478, 4.311, -5.317], [-3.229, -0.133, -4.506], [-0.779, 1.582, -4.534], [-3.472, 2.884, -4.536], [-5.743, 4.203, -4.556], [-3.254, 5.862, -4.528], [-5.957, -1.447, -4.519], [-0.75, 4.188, -4.521], [-5.746, 1.584, -4.516], [-0.963, 7.172, -4.524], [-2.492, 1.439, -3.657], [-4.984, -2.878, -3.657], [0.0, 5.755, -3.657], [0.0, 2.878, -3.064], [-2.492, -1.439, -3.064], [-4.984, 2.878, -3.064], [-6.72, 0.128, -2.24], [-1.736, 2.75, -2.24], [-6.498, -2.878, -2.24], [-1.736, 0.128, -2.24], [-4.228, -1.567, -2.24], [-1.513, 5.755, -2.24], [-4.228, 4.445, -2.24], [-6.72, 2.75, -2.24], [-4.005, 1.439, -2.24], [-4.984, 0.0, -1.417], [-7.476, -4.316, -1.417], [-2.492, 4.316, -1.417], [-2.492, 1.439, -0.823], [-4.984, 5.755, -0.823], [-7.476, 1.439, -0.823], [-0.757, 1.311, 0.0], [-5.741, -1.311, 0.0], [-0.979, 4.316, 0.0], [-3.249, 5.627, 0.0], [-0.757, 7.322, 0.0], [-3.471, 0.0, 0.0], [-5.741, 1.311, 0.0], [-3.249, 3.006, 0.0], [-5.963, 4.316, 0.0], [0.0, 2.878, 0.823], [-2.492, -1.439, 0.823], [-4.984, 2.878, 0.823], [-4.984, 0.0, 1.417], [-7.476, -4.316, 1.417], [-2.492, 4.316, 1.417], [-4.228, 1.567, 2.24], [-6.72, -0.128, 2.24], [-4.005, -1.439, 2.24], [-6.72, -2.75, 2.24], [-1.736, -0.128, 2.24], [-6.498, 2.878, 2.24], [-1.736, 5.884, 2.24], [-4.228, 4.188, 2.24], [-1.513, 2.878, 2.24], [-2.492, 1.439, 3.064], [-4.984, -2.878, 3.064], [0.0, 5.755, 3.064], [0.0, 2.878, 3.657], [-2.492, -1.439, 3.657], [-4.984, 2.878, 3.657], [-5.748, -1.566, 4.507], [-3.249, 0.119, 4.496], [-5.975, 1.447, 4.46], [-0.769, 7.074, 4.48], [-5.724, 4.453, 4.469], [-0.973, 1.439, 4.517], [-3.232, 2.725, 4.49], [-0.777, 4.434, 4.496], [-3.464, 5.761, 4.487], [-4.986, 0.02, 5.296], [-7.459, -4.328, 5.296], [-2.512, 4.31, 5.288], [-2.532, 1.392, 5.934], [-4.905, -2.917, 5.924], [-0.045, 5.825, 5.892], [-6.511, 0.061, 6.643], [-3.984, 4.235, 6.698], [-6.7, -3.072, 6.685], [-6.732, 3.022, 6.703], [-4.255, 1.334, 6.75], [-1.726, 5.621, 6.77], [-4.277, -1.327, 6.795], [-1.68, 2.968, 6.8], [-1.556, 0.015, 6.822], [-7.362, -1.458, 7.169], [-5.055, 2.856, 7.694], [-2.563, -1.452, 7.85], [-2.401, 4.297, 8.077], [-5.083, -0.026, 8.134], [-0.053, 0.035, 8.143], [-6.32, -1.412, 8.84], [-3.261, 5.719, 8.928], [-5.84, 4.198, 8.939], [-5.828, 1.48, 8.95], [-0.982, 7.289, 8.987], [-3.455, -0.131, 9.03], [-3.473, 2.99, 9.057], [-0.944, 1.579, 9.229], [-0.882, 4.268, 9.389], [-2.818, 1.385, 9.84], [-7.441, 1.709, 9.848], [-0.091, 2.867, 9.943], [-4.397, 4.689, 9.97], [-2.462, 6.919, 12.173], [-4.986, 2.662, 12.277], [-6.171, 0.468, 12.31], [-1.209, 0.476, 12.325], [-4.953, -1.642, 12.338], [-2.458, 2.667, 12.346], [-1.261, 4.81, 12.335], [-6.234, 4.784, 12.346], [-3.686, 0.51, 12.386], [-7.454, 2.605, 12.423], [-7.444, -1.662, 12.449], [-3.748, 4.802, 12.467], [-3.092, -0.607, 14.593], [-4.342, 1.555, 14.608], [-6.832, 1.554, 14.625], [-1.851, 1.557, 14.67], [-0.603, 8.033, 14.648], [-4.345, 5.883, 14.656], [-0.606, 3.725, 14.654], [-5.588, 3.714, 14.687], [-1.848, 5.879, 14.691], [-5.59, -0.601, 14.691], [-3.095, 3.717, 14.662], [-6.832, -2.761, 14.663], [-4.966, -1.68, 16.95], [-1.229, 0.478, 16.942], [-4.965, 2.633, 16.935], [-1.229, 4.798, 16.947], [-3.72, 4.795, 16.964], [-7.46, 2.638, 16.958], [-3.722, 0.479, 16.948], [-7.46, -1.68, 16.959], [-6.215, 0.48, 16.947], [-2.474, 2.637, 16.947], [-6.212, 4.794, 16.946], [-2.477, 6.958, 16.938], [-6.835, -2.762, 19.245], [-3.097, -0.605, 19.234], [-6.839, 1.554, 19.251], [-3.094, 3.716, 19.253], [-5.589, 3.712, 19.231], [-1.854, 5.877, 19.245], [-5.589, -0.598, 19.23], [-1.857, 1.555, 19.228], [-0.61, 3.722, 19.252], [-4.344, 1.557, 19.228], [-0.607, 8.031, 19.242], [-4.344, 5.875, 19.251]]}, "structure_relaxed_in_r2scan": {"lattice_angstrom": [[0.0, 8.633, 0.0], [-7.476, -4.317, 0.0], [0.118, -3.825, 36.39]], "species": ["Mo", "Si", "Mo", "Si", "Si", "Si", "Si", "Mo", "Si", "Mo", "Si", "Si", "Si", "Si", "Mo", "Mo", "Si", "Si", "Mo", "Si", "Si", "Si", "Mo", "Ga", "Ga", "Ga", "Si", "Si", "O", "O", "O", "O", "O", "O", "O", "O", "O", "Ga", "Ga", "Ga", "Ga", "Ga", "Ga", "O", "O", "O", "O", "O", "O", "O", "O", "O", "Ga", "Ga", "Ga", "Ga", "Ga", "Ga", "O", "O", "O", "O", "O", "O", "O", "O", "O", "Ga", "Ga", "Ga", "Ga", "Ga", "Ga", "O", "O", "O", "O", "O", "O", "O", "O", "O", "Ga", "Ga", "Ga", "Ga", "Ga", "Ga", "O", "O", "O", "O", "O", "O", "O", "O", "O", "Ga", "Ga", "Ga", "Ga", "Ga", "Ga", "O", "O", "O", "O", "O", "O", "O", "O", "O", "Ga", "Ga", "Ga", "Ga", "Ga", "Ga", "O", "O", "O", "O", "O", "O", "O", "O", "O", "Ga", "Ga", "Ga", "Ga", "Ga", "Ga", "O", "O", "O", "O", "O", "O", "O", "O", "O", "Ga", "Ga", "Ga", "Ga", "Ga", "Ga", "O", "O", "O", "O", "O", "O", "O", "O", "O", "Ga", "Ga", "Si", "Ga", "Si", "Si", "Si", "Si", "Si", "Si", "Si", "Si", "Mo", "Mo", "Mo", "Mo", "Si", "Si", "Si", "Mo", "Si", "Si", "Si", "Mo", "Mo", "Mo", "Si", "Si", "Si", "Si", "Si", "Si", "Mo", "Mo", "Mo", "Mo", "Si", "Si", "Si", "Si", "Si", "Si", "Si", "Si", "Mo", "Mo", "Mo", "Mo", "Si", "Si", "Si", "Si"], "cartesian_positions_angstrom": [[-0.066, 6.448, -14.866], [-5.071, -2.17, -14.822], [-3.814, 4.311, -14.796], [-6.314, -0.015, -14.823], [-1.332, 4.322, -14.802], [-2.572, 2.137, -14.736], [-5.07, 2.159, -14.782], [-3.838, -0.011, -14.786], [-6.342, 4.298, -14.759], [-0.083, 2.158, -14.77], [-2.547, 6.489, -14.757], [-1.324, -0.022, -14.76], [-4.418, 5.364, -12.614], [-6.934, 1.104, -12.614], [-5.714, 3.223, -12.542], [-1.886, 5.542, -12.513], [-0.749, 3.23, -12.518], [-3.188, 3.284, -12.481], [-1.978, 1.055, -12.465], [-4.454, 1.063, -12.5], [-6.99, -3.28, -12.441], [-3.249, -1.044, -12.438], [-5.732, -1.128, -12.406], [-4.976, -2.536, -10.247], [-6.709, -0.254, -10.153], [-5.194, 2.891, -10.042], [-1.67, 5.994, -10.019], [-2.379, 1.344, -9.997], [-3.25, 2.754, -9.307], [-3.203, 5.715, -9.248], [-0.907, 4.596, -9.16], [-0.781, 7.06, -9.046], [-5.938, 1.279, -9.026], [-5.712, 4.59, -9.014], [-3.204, 0.284, -8.944], [-1.067, 1.438, -8.914], [-5.652, -1.461, -8.817], [-0.014, 0.004, -8.274], [-2.58, 4.177, -8.179], [-4.833, 0.058, -8.045], [-7.457, 1.451, -7.648], [-5.09, -2.843, -7.458], [-2.41, 1.337, -7.391], [-6.684, 3.019, -6.843], [-4.027, 4.323, -6.827], [-1.72, 5.578, -6.765], [-1.766, 3.002, -6.771], [-6.502, 0.034, -6.716], [-6.791, -2.991, -6.713], [-4.189, -1.327, -6.7], [-4.183, 1.335, -6.683], [-1.475, -0.089, -6.691], [0.001, 2.925, -5.906], [-2.461, -1.516, -5.901], [-5.007, 2.894, -5.908], [-4.979, 0.004, -5.254], [-7.491, -4.31, -5.324], [-2.477, 4.315, -5.318], [-3.24, -0.132, -4.483], [-0.775, 1.58, -4.509], [-3.472, 2.889, -4.517], [-5.742, 4.198, -4.533], [-3.251, 5.864, -4.507], [-5.959, -1.442, -4.494], [-0.754, 4.183, -4.498], [-5.743, 1.584, -4.496], [-0.965, 7.177, -4.5], [-2.492, 1.439, -3.657], [-4.984, -2.878, -3.657], [0.0, 5.755, -3.657], [0.0, 2.878, -3.064], [-2.492, -1.439, -3.064], [-4.984, 2.878, -3.064], [-6.72, 0.128, -2.24], [-1.736, 2.75, -2.24], [-6.498, -2.878, -2.24], [-1.736, 0.128, -2.24], [-4.228, -1.567, -2.24], [-1.513, 5.755, -2.24], [-4.228, 4.445, -2.24], [-6.72, 2.75, -2.24], [-4.005, 1.439, -2.24], [-4.984, 0.0, -1.417], [-7.476, -4.316, -1.417], [-2.492, 4.316, -1.417], [-2.492, 1.439, -0.823], [-4.984, 5.755, -0.823], [-7.476, 1.439, -0.823], [-0.757, 1.311, 0.0], [-5.741, -1.311, 0.0], [-0.979, 4.316, 0.0], [-3.249, 5.627, 0.0], [-0.757, 7.322, 0.0], [-3.471, 0.0, 0.0], [-5.741, 1.311, 0.0], [-3.249, 3.006, 0.0], [-5.963, 4.316, 0.0], [0.0, 2.878, 0.823], [-2.492, -1.439, 0.823], [-4.984, 2.878, 0.823], [-4.984, 0.0, 1.417], [-7.476, -4.316, 1.417], [-2.492, 4.316, 1.417], [-4.228, 1.567, 2.24], [-6.72, -0.128, 2.24], [-4.005, -1.439, 2.24], [-6.72, -2.75, 2.24], [-1.736, -0.128, 2.24], [-6.498, 2.878, 2.24], [-1.736, 5.884, 2.24], [-4.228, 4.188, 2.24], [-1.513, 2.878, 2.24], [-2.492, 1.439, 3.064], [-4.984, -2.878, 3.064], [0.0, 5.755, 3.064], [0.0, 2.878, 3.657], [-2.492, -1.439, 3.657], [-4.984, 2.878, 3.657], [-5.744, -1.561, 4.47], [-3.252, 0.122, 4.468], [-5.972, 1.44, 4.431], [-0.768, 7.072, 4.455], [-5.734, 4.452, 4.438], [-0.976, 1.435, 4.481], [-3.231, 2.732, 4.46], [-0.783, 4.437, 4.461], [-3.468, 5.759, 4.462], [-4.984, 0.016, 5.296], [-7.468, -4.33, 5.297], [-2.513, 4.314, 5.292], [-2.537, 1.395, 5.931], [-4.91, -2.921, 5.927], [-0.045, 5.822, 5.893], [-6.52, 0.046, 6.613], [-3.994, 4.231, 6.664], [-6.708, -3.06, 6.652], [-6.728, 3.022, 6.664], [-4.262, 1.334, 6.713], [-1.735, 5.611, 6.734], [-4.279, -1.323, 6.759], [-1.687, 2.971, 6.762], [-1.551, 0.019, 6.781], [-7.375, -1.461, 7.177], [-5.064, 2.856, 7.691], [-2.568, -1.458, 7.849], [-2.396, 4.293, 8.077], [-5.101, -0.03, 8.13], [-0.06, 0.045, 8.14], [-6.311, -1.424, 8.825], [-3.267, 5.714, 8.899], [-5.84, 4.21, 8.904], [-5.846, 1.485, 8.907], [-0.978, 7.279, 8.928], [-3.46, -0.131, 8.989], [-3.485, 2.989, 9.025], [-0.962, 1.585, 9.19], [-0.869, 4.267, 9.35], [-2.851, 1.377, 9.848], [-7.436, 1.748, 9.871], [-0.103, 2.861, 9.918], [-4.392, 4.691, 9.966], [-2.431, 6.946, 12.358], [-4.969, 2.652, 12.368], [-6.151, 0.483, 12.389], [-1.169, 0.467, 12.39], [-4.941, -1.666, 12.442], [-2.423, 2.676, 12.359], [-1.26, 4.809, 12.367], [-6.214, 4.78, 12.373], [-3.651, 0.522, 12.383], [-7.437, 2.588, 12.448], [-7.412, -1.651, 12.441], [-3.746, 4.807, 12.474], [-3.079, -0.584, 14.658], [-4.314, 1.551, 14.653], [-6.82, 1.57, 14.675], [-1.825, 1.563, 14.703], [-0.58, 8.03, 14.69], [-4.32, 5.871, 14.695], [-0.582, 3.72, 14.688], [-5.57, 3.716, 14.72], [-1.836, 5.885, 14.716], [-5.567, -0.597, 14.724], [-3.081, 3.729, 14.69], [-6.816, -2.752, 14.69], [-4.948, -1.671, 16.999], [-1.211, 0.488, 16.992], [-4.949, 2.644, 16.986], [-1.213, 4.807, 16.999], [-3.699, 4.798, 17.009], [-7.44, 2.641, 17.005], [-3.698, 0.485, 16.995], [-7.438, -1.674, 17.005], [-6.189, 0.48, 16.998], [-2.449, 2.639, 16.996], [-6.188, 4.794, 16.994], [-2.451, 6.955, 16.99], [-6.82, -2.748, 19.302], [-3.078, -0.594, 19.289], [-6.822, 1.564, 19.299], [-3.078, 3.726, 19.299], [-5.569, 3.713, 19.3], [-1.832, 5.879, 19.314], [-5.563, -0.591, 19.297], [-1.837, 1.56, 19.292], [-0.584, 3.72, 19.285], [-4.318, 1.556, 19.288], [-0.584, 8.029, 19.291], [-4.319, 5.874, 19.297]]}}], "notes_on_the_results": {"notes": ["in cells 1 and 2 the two interfaces together hold much more O than the semiconductor's formula gives, as the search could add and remove atoms; a real contact with less O to draw on could have another barrier", "at electron barriers under 0.27 eV the Fermi level is inside r²SCAN's own conduction band, whose electrons may hold the barrier up", "in 1 of its 3 cells the two crystals have mixed, so the interface isn't abrupt: the barrier there is that of the mixed layer found, and not of the contact's own crystal and face, and the interface energy includes the heat of that reaction, as far as this thin cell and short search let it go", "the search could add or remove atoms at the chemical potentials given, as if from a reservoir, and the interface energy includes what that gained; had the two crystals been their only source, with pure elements left over, the same cells would give 2.18 J/m², or less if those elements reacted in turn"]}, "run_times": ["structure search with the learned potential PET-MAD, 3 runs (209 to 227 atoms): 1,066 to 1,199 s each on 16 vCPUs (AMD EPYC).", "r²SCAN relaxation in our DFT code, 3 runs (209 to 227 atoms): 294 to 646 s each on 16 vCPUs (AMD EPYC, Intel Xeon).", "r²SCAN single point in our DFT code (227 atoms): 1,520 s on 16 vCPUs (AMD EPYC).", "r²SCAN single point in our DFT code, 2 runs (209 to 227 atoms): 378 to 402 s each on 16 vCPUs (AMD EPYC, Intel Xeon)."]}